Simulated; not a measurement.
{"formula": "AlN", "crystal": "AlN", "space_group": "P6_3mc", "property": "how much a point defect lowers the lattice thermal conductivity", "of": {"defect": "Pb on Al's site", "site": "2b (0.3333, 0.6667, 0.0017)", "charge": 1, "unpaired_electrons": 0, "guest's_distance_from_that_site_in_r²SCAN_Å": 0.0, "masses_amu": {"Pb": 207.2, "Al": 27.0}, "1e20_per_cm3_as_percent_of_the_atoms": 0.1}, "series": ["Defects on Al's site in AlN, at a charge of +1, as scatterers of heat", "Pb on Al's site in AlN, at each charge, as a scatterer of heat", "Pb on Al's site in different crystals, at a charge of +1, as a scatterer of heat"], "method": {"programs": "VASP 6.6.1 for the forces, phono3py 4.13 for three-phonon scattering and the Boltzmann equation, FourPhonon 1.3 for four-phonon scattering, and our own scripts for the sum over the three lowest branches, isotope scattering (by Tamura's formula), relaxations, force constants and T-matrix", "steps": ["The defect's spin and starting structure were taken from a separate search of ours in VASP, among several structures. By that search's energies in r²SCAN, set against HSE06's band edges, this is its stable charge for Fermi levels from 0 to 3.41 eV above the valence-band top, in a gap of 5.6 eV.", "It was relaxed in r²SCAN in supercells of 72 and 192 sites, and from r²SCAN's structure in HSE06 and in PBEsol in 72, each at that method's own lattice constants, in a uniform background charge. Since one k-point can distort a defect in the small supercell, r²SCAN relaxed it there with 3 symmetric ones, and the force that one alone then leaves was taken out of the other two methods' relaxations. Its distances and stretching constants are given for the large supercell in r²SCAN, and for the small one in the other two.", "In each of those, force constants were calculated for the guest and its first neighbours, and for any far-moved or spin-bearing atoms and their neighbours, by moves of ±0.02 Å, with symmetry used for equivalent atoms. In r²SCAN's small supercell that was done for the nearest 18 atoms, out to about the second neighbours, and every method takes the outer ones' part from there. HSE06 and PBEsol take the change from the small supercell to the large one from r²SCAN. Further out, to about 9 Å, the change in the force constants comes from the defect's strain and the pure crystal's third-order constants.", "Each phonon's rate of scattering is the T-matrix's, which holds to all orders for one defect in an endless crystal (after Mingo and others, 2010). It's averaged over the defect's orientations, multiplied by the concentration, and added to the phonon's other rates. A rate that is given for a frequency is a weighted mean over the phonons within about 12% of it, each scaled to it as the fourth power (or within about 20% and as the square, for the pure crystal's). So near a sharp resonance it can be far from the rate at that very frequency. Mass and bonds interfere, so their separate parts don't add up to the whole. A resonance here is a frequency at which one scattering channel's phase shift rises through an odd multiple of π/2, where that channel scatters as strongly as it can. It may be sharp or very broad, and is counted only if the shift goes on by at least 0.1π before it falls back. The shifts are found with the crystal's spectrum smoothed over about 0.2% of its highest frequency, so a resonance that needs a sharper feature of that spectrum, such as a flat band's edge, isn't counted. In 200 tests on coarser grids of frequencies and wavevectors, 96% gave the same result within 3%. In the others the lowest resonance moved by up to 60%, or was found on only one grid.", "The pure crystal was relaxed in each method, at 0 K and with no thermal expansion. HSE06's was relaxed in r²SCAN with the hybrid's change in the forces and stress added, as found in a supercell of 72 atoms.", "Its harmonic force constants come from moving each atom by ±0.02 Å, in r²SCAN in a supercell of 192 atoms. HSE06's and PBEsol's are those, plus the method's own difference from r²SCAN in 72 atoms. Each supercell has one k-point, away from Γ, and a cutoff of 420 eV. The dipoles' long-range part has VASP's Born charges in PBEsol, and the electronic permittivity in r²SCAN from our DFT code. It's multiplied by 1.01 in HSE06 and 0.92 in PBEsol, as fitted to their distant force constants.", "Its third- and fourth-order constants were fitted to the forces in small, randomly shaken supercells, in r²SCAN and in PBEsol. HSE06 has no fit of its own. It takes r²SCAN's, with the third order multiplied by 0.99, the ratio of the two methods' cubic forces in one shaken supercell.", "The conductivity is the lattice's alone, with three-phonon, four-phonon and natural isotope scattering, and is a mean over directions unless one is named. Relaxation times were summed over a mesh of 10,625 wavevectors, except in the three lowest branches, which our own script summed over 6,000 distinct ones that crowd towards Γ. There the three- and four-phonon rates are interpolated, with the three-phonon ones near Γ calculated on meshes two and four times as fine. For longer waves than were calculated, both are taken to fall as the square of the frequency. What the full solution of the Boltzmann equation adds to the relaxation times' result was taken from a mesh of 2,025 wavevectors, and the tunnelling between branches was added."], "known_error": "This method missed our pass mark against measurements at 300 K. For 11 impurities that give few free carriers, r²SCAN's added thermal resistivity is typically off by a factor of 1.6, either way, where the mark was 1.5. The worst three are off by 2.5 to 3, and the conductivity itself typically by 22%. Of 21 pairs of their samples that differ clearly, 15 are in the right order. A twelfth impurity gave no result. It's much worse for dopants that give free carriers. For five in Si, 3C-SiC and GaN, the measured added resistivity is typically four times r²SCAN's, and can be far more, probably because the carriers' own scattering is left out. So these values aren't those of a crystal with that many free carriers. The change in the force constants is cut off beyond the nearest atoms, in every method alike. Against r²SCAN's own forces for a frozen sound wave, on ten dopants, that put the bonds' part of the scattering off by about 10% in the middle of the acoustic band, and by a typical factor of 1.5 (2.7 at worst) at the lowest frequencies tested, either way. Against published calculations of 12 defects, r²SCAN's added resistivity is within 40% for nine. For three shallow dopants it's about two to four times smaller than theirs, which we haven't explained."}, "results": {"r²SCAN": {"mean_conductivity_at_300_K_without_free_carriers_W_per_m_K": {"pure": 339, "1e17 per cm³": 335, "1e18 per cm³": 311, "1e19 per cm³": 241, "1e20 per cm³": 113, "1e21 per cm³": 27.4}, "defects_per_cm3_that_lower_it_by": {"a tenth": 1.3e+18, "half": 3.9e+19}, "with_1e20_defects_per_cm3": {"fall_at_300_K_percent": 67, "added_thermal_resistivity_at_300_K_m_K_per_kW": 5.9, "conductivity_at_300_K_with_part_of_the_scattering_W_per_m_K": {"the change of mass alone": 115, "the change of the bonds alone": 231}, "other_conductivities_W_per_m_K": {"across c, at 300 K": {"pure": 347, "with_defects": 112}, "along c, at 300 K": {"pure": 324, "with_defects": 116}, "at 200 K": {"pure": 724, "with_defects": 137}, "at 400 K": {"pure": 219, "with_defects": 94.6}, "at 600 K": {"pure": 129, "with_defects": 70.3}, "with boundaries that limit free paths to 20 nm, at 300 K": {"pure": 36.8, "with_defects": 29.3}, "with boundaries that limit free paths to 100 nm, at 300 K": {"pure": 103, "with_defects": 60.4}, "with boundaries that limit free paths to 1000 nm, at 300 K": {"pure": 227, "with_defects": 87.7}}, "below_which_half_of_the_heat_is_carried_by_relaxation_times_at_300_K": {"frequency_THz": {"pure": 5.4}, "free_path_nm": {"pure": 280}}, "mean_scattering_rates_of_phonons_at_300_K_per_ns": {"2 THz": {"by_the_defects": 18, "by_their_mass_alone": 11, "by_their_bonds_alone": 0.13, "in_the_pure_crystal": 3.2}, "3 THz": {"by_the_defects": 900, "by_their_mass_alone": 250, "by_their_bonds_alone": 0.86, "in_the_pure_crystal": 7.0}, "4 THz": {"by_the_defects": 150, "by_their_mass_alone": 460, "by_their_bonds_alone": 3.6, "in_the_pure_crystal": 13}, "6 THz": {"by_the_defects": 61, "by_their_mass_alone": 81, "by_their_bonds_alone": 57, "in_the_pure_crystal": 32}, "8 THz": {"by_the_defects": 81, "by_their_mass_alone": 56, "by_their_bonds_alone": 77, "in_the_pure_crystal": 63}, "12 THz": {"by_the_defects": 85, "by_their_mass_alone": 77, "by_their_bonds_alone": 29, "in_the_pure_crystal": 150}}}, "lowest_resonance": {"frequency_THz": 3.0}, "the_guest's_neighbours": [{"to": "3 N", "distance_Å": 2.11, "stretching_constant_eV_per_Å2": 12.3}, {"to": "1 N", "distance_Å": 2.14, "stretching_constant_eV_per_Å2": 10.7}], "Al's_neighbours_in_the_pure_crystal": [{"to": "3 N", "distance_Å": 1.89, "stretching_constant_eV_per_Å2": 9.0}, {"to": "1 N", "distance_Å": 1.9, "stretching_constant_eV_per_Å2": 8.2}], "principal_stiffnesses_against_moving_that_atom_alone_eV_per_Å2": {"Pb": [22.7, 24.9, 24.9], "Al in the pure crystal": [20.8, 23.0, 23.0]}}, "HSE06": {"mean_conductivity_at_300_K_without_free_carriers_W_per_m_K": {"pure": 334, "1e17 per cm³": 330, "1e18 per cm³": 307, "1e19 per cm³": 238, "1e20 per cm³": 112, "1e21 per cm³": 27.4}, "defects_per_cm3_that_lower_it_by": {"a tenth": 1.3e+18, "half": 3.9e+19}, "with_1e20_defects_per_cm3": {"fall_at_300_K_percent": 66, "added_thermal_resistivity_at_300_K_m_K_per_kW": 5.9, "conductivity_at_300_K_with_part_of_the_scattering_W_per_m_K": {"the change of mass alone": 114, "the change of the bonds alone": 235}, "other_conductivities_W_per_m_K": {"across c, at 300 K": {"pure": 342, "with_defects": 111}, "along c, at 300 K": {"pure": 320, "with_defects": 115}, "at 200 K": {"pure": 712, "with_defects": 136}, "at 400 K": {"pure": 216, "with_defects": 93.7}, "at 600 K": {"pure": 127, "with_defects": 69.5}, "with boundaries that limit free paths to 20 nm, at 300 K": {"pure": 36.8, "with_defects": 29.3}, "with boundaries that limit free paths to 100 nm, at 300 K": {"pure": 102, "with_defects": 60.0}, "with boundaries that limit free paths to 1000 nm, at 300 K": {"pure": 224, "with_defects": 86.9}}, "below_which_half_of_the_heat_is_carried_by_relaxation_times_at_300_K": {"frequency_THz": {"pure": 5.3}, "free_path_nm": {"pure": 280}}, "mean_scattering_rates_of_phonons_at_300_K_per_ns": {"2 THz": {"by_the_defects": 18, "by_their_mass_alone": 11, "by_their_bonds_alone": 0.12, "in_the_pure_crystal": 3.3}, "3 THz": {"by_the_defects": 850, "by_their_mass_alone": 260, "by_their_bonds_alone": 0.78, "in_the_pure_crystal": 7.1}, "4 THz": {"by_the_defects": 170, "by_their_mass_alone": 440, "by_their_bonds_alone": 3.1, "in_the_pure_crystal": 14}, "6 THz": {"by_the_defects": 63, "by_their_mass_alone": 80, "by_their_bonds_alone": 47, "in_the_pure_crystal": 32}, "8 THz": {"by_the_defects": 81, "by_their_mass_alone": 57, "by_their_bonds_alone": 73, "in_the_pure_crystal": 65}, "12 THz": {"by_the_defects": 83, "by_their_mass_alone": 77, "by_their_bonds_alone": 27, "in_the_pure_crystal": 150}}}, "lowest_resonance": {"frequency_THz": 3.1}, "the_guest's_neighbours": [{"to": "3 N", "distance_Å": 2.09, "stretching_constant_eV_per_Å2": 13.2}, {"to": "1 N", "distance_Å": 2.12, "stretching_constant_eV_per_Å2": 11.1}], "Al's_neighbours_in_the_pure_crystal": [{"to": "3 N", "distance_Å": 1.89, "stretching_constant_eV_per_Å2": 8.8}, {"to": "1 N", "distance_Å": 1.9, "stretching_constant_eV_per_Å2": 7.9}], "principal_stiffnesses_against_moving_that_atom_alone_eV_per_Å2": {"Pb": [23.6, 25.7, 25.7], "Al in the pure crystal": [20.6, 22.8, 22.8]}}, "PBEsol": {"mean_conductivity_at_300_K_without_free_carriers_W_per_m_K": {"pure": 308, "1e17 per cm³": 304, "1e18 per cm³": 283, "1e19 per cm³": 221, "1e20 per cm³": 105, "1e21 per cm³": 25.7}, "defects_per_cm3_that_lower_it_by": {"a tenth": 1.4e+18, "half": 4.1e+19}, "with_1e20_defects_per_cm3": {"fall_at_300_K_percent": 66, "added_thermal_resistivity_at_300_K_m_K_per_kW": 6.2, "conductivity_at_300_K_with_part_of_the_scattering_W_per_m_K": {"the change of mass alone": 107, "the change of the bonds alone": 212}, "other_conductivities_W_per_m_K": {"across c, at 300 K": {"pure": 314, "with_defects": 104}, "along c, at 300 K": {"pure": 297, "with_defects": 109}, "at 200 K": {"pure": 644, "with_defects": 127}, "at 400 K": {"pure": 201, "with_defects": 87.8}, "at 600 K": {"pure": 118, "with_defects": 65.0}, "with boundaries that limit free paths to 20 nm, at 300 K": {"pure": 35.5, "with_defects": 28.3}, "with boundaries that limit free paths to 100 nm, at 300 K": {"pure": 97.6, "with_defects": 57.5}, "with boundaries that limit free paths to 1000 nm, at 300 K": {"pure": 211, "with_defects": 83.0}}, "below_which_half_of_the_heat_is_carried_by_relaxation_times_at_300_K": {"frequency_THz": {"pure": 5.2}, "free_path_nm": {"pure": 260}}, "mean_scattering_rates_of_phonons_at_300_K_per_ns": {"2 THz": {"by_the_defects": 25, "by_their_mass_alone": 14, "by_their_bonds_alone": 0.16, "in_the_pure_crystal": 3.7}, "3 THz": {"by_the_defects": 810, "by_their_mass_alone": 370, "by_their_bonds_alone": 1.1, "in_the_pure_crystal": 7.8}, "4 THz": {"by_the_defects": 120, "by_their_mass_alone": 330, "by_their_bonds_alone": 4.5, "in_the_pure_crystal": 15}, "6 THz": {"by_the_defects": 57, "by_their_mass_alone": 68, "by_their_bonds_alone": 80, "in_the_pure_crystal": 36}, "8 THz": {"by_the_defects": 89, "by_their_mass_alone": 65, "by_their_bonds_alone": 66, "in_the_pure_crystal": 70}, "12 THz": {"by_the_defects": 80, "by_their_mass_alone": 74, "by_their_bonds_alone": 24, "in_the_pure_crystal": 180}}}, "lowest_resonance": {"frequency_THz": 2.9}, "the_guest's_neighbours": [{"to": "3 N", "distance_Å": 2.11, "stretching_constant_eV_per_Å2": 12.1}, {"to": "1 N", "distance_Å": 2.14, "stretching_constant_eV_per_Å2": 10.1}], "Al's_neighbours_in_the_pure_crystal": [{"to": "3 N", "distance_Å": 1.89, "stretching_constant_eV_per_Å2": 8.8}, {"to": "1 N", "distance_Å": 1.9, "stretching_constant_eV_per_Å2": 7.9}], "principal_stiffnesses_against_moving_that_atom_alone_eV_per_Å2": {"Pb": [21.6, 23.5, 23.5], "Al in the pure crystal": [19.6, 21.8, 21.8]}}}, "agreement": "At 300 K, 1e20 of these defects per cm³ lower the mean conductivity by 67% in r²SCAN, 66% in HSE06 and 66% in PBEsol. So the methods agree closely on the added resistivity, whose largest value is 1.06 times the smallest. Beside that of the Al that it replaces, the guest's mean stiffness is 8% higher in r²SCAN, 13% higher in HSE06 and 9% higher in PBEsol. In every method the change of mass alone scatters more than that of the bonds. The lowest resonance is at 3.0 THz in r²SCAN, 3.1 THz in HSE06 and 2.9 THz in PBEsol.", "structure": {"host": {"cell_in_Å": {"r²SCAN": {"a": 3.105, "c": 4.976}, "HSE06": {"a": 3.104, "c": 4.975}, "PBEsol": {"a": 3.113, "c": 4.982}}, "sites_in_r²SCAN": [["Al", "2b", 0.3333, 0.6667, 0.0017], ["N", "2b", 0.3333, 0.6667, 0.3833]], "starting_structure": "a measured one from the Crystallography Open Database"}, "the_guest's_place_in_r²SCAN_as_fractions_of_the_cell": [0.335, 0.667, 0.001], "nearby_atoms_in_r²SCAN_in_Å_from_the_guest_with_x_along_a_and_y_in_the_plane_of_a_and_b": [["Pb", 0.0, 0.0, 0.0], ["N", 1.73, -1.01, -0.67], ["N", 0.0, 2.0, -0.67], ["N", -1.73, -1.0, -0.67], ["N", 0.0, 0.0, 2.14], ["N", 0.0, 0.0, -3.04], ["Al", 1.6, -0.93, 2.57], ["Al", 1.59, -0.92, -2.57], ["Al", 0.0, 1.84, 2.57], ["Al", 0.0, 1.84, -2.57], ["Al", -1.59, -0.92, -2.57], ["Al", -1.6, -0.93, 2.57], ["Al", -1.6, 2.75, 0.01], ["Al", 1.58, -2.76, 0.01], ["Al", 3.18, 0.0, 0.01], ["Al", 1.59, 2.75, 0.01], ["Al", -3.18, 0.0, 0.01], ["Al", -1.59, -2.76, 0.01]]}, "notes": {"on all the methods": ["These values are for this defect alone, spread at random, with no clusters or precipitates. The higher concentrations may be far more than the crystal can dissolve.", "A charged defect comes with free carriers or with other defects that balance its charge, and their own scattering is left out, as is any heat that carriers conduct. For a shallow dopant, the free carriers can scatter more than the dopant does.", "The charge's pull on the ions is included only within the supercell. In 16 tests in r²SCAN, carrying it on to 11 Å by Coulomb's law typically raised the added resistivity by about 10% (from −4 to +21%), so it's probably a little low here, unless other charges screen that pull. The rates at the lowest frequencies typically rose by half, and at most nearly threefold, while some others fell. In 56 more tests it moved the lowest resonance by over 10% in about a tenth, and at most by a factor of two.", "Spin–orbit coupling is left out.", "In r²SCAN, the added resistivity at 1e20 per cm³ changes by 1.8% without the finest mesh of wavevectors, by relaxation times, and by 0.25% if the second neighbours' own force constants come from the strain alone.", "In the small supercell, one k-point leaves a force of up to 0.14 eV/Å in r²SCAN on the structure that was relaxed with several. So the defect feels its periodic images strongly there, and the other methods' differences from r²SCAN are less sure.", "The pure crystal's own force constants and scattering rates were calculated once beforehand, in 203 core-hours, which the runs below leave out.", "VASP prints its BRMIX warning once in a charged cell's first, rough run, since that starts from neutral atoms' density. That one is harmless."]}, "run_times": ["r²SCAN relaxation in VASP, 2 runs (72 to 192 atoms): 308 to 475 s each on 32 vCPUs (Intel Xeon).", "r²SCAN relaxation in VASP (72 atoms): 54 s on 16 vCPUs (Intel Xeon).", "r²SCAN force constants in VASP (72 atoms): 2,129 s on 16 vCPUs (AMD EPYC).", "the change in the force constants, and the supercell's stability, 4 runs: 2 s each on 4 vCPUs (AMD EPYC, Intel Xeon).", "r²SCAN force constants in VASP, 2 runs (192 atoms): 916 to 1,555 s each on 32 vCPUs (Intel Xeon).", "the T-matrix, and the Boltzmann equation in phono3py, 3 runs: 179 to 202 s each on 16 vCPUs (AMD EPYC, Intel Xeon).", "the scattering's phase shifts, for any resonances, 3 runs: 73 to 97 s each on 16 vCPUs (AMD EPYC).", "HSE06 relaxation in VASP (72 atoms): 341 s on 16 vCPUs (Intel Xeon).", "HSE06 force constants in VASP (72 atoms): 1,768 s on 16 vCPUs (AMD EPYC).", "PBEsol relaxation in VASP (72 atoms): 67 s on 16 vCPUs (AMD EPYC).", "PBEsol force constants in VASP (72 atoms): 305 s on 16 vCPUs (Intel Xeon)."]}